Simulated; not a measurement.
{"formula": "CdAlAsSe", "space_group": "R3m", "property": "point defect", "of": {"defect": "Cd vacancy"}, "method": {"name": "r²SCAN+rVV10 supercell at one k-point, searched from several starting structures in PBEsol, corrected for its size, and set against HSE06's band edges", "program": "VASP 6.6.1, with our DFT code for the band edges and the permittivity, and pydefect 0.10.1 for the correction", "known_error": "This sort of defect wasn't checked systematically, but donors' levels deeper than 0.1 eV were 0.4 eV from measured ones on average, and anion vacancies' 0.6 eV, and localised holes were up to 0.8 eV too deep; formation energies were 0.5 eV off for Schottky and Frenkel pairs, nearly all in halides, and a like calculation of neutral oxygen vacancies was 0.8 eV off."}, "notes": ["Charges from +4 to −2 were calculated, in a supercell of 48 atoms whose images lie 11.0 Å apart. There, at one mean-value k-point, away from Γ, VASP relaxed 29 defect structures with PBEsol, and then, with r²SCAN+rVV10, the best at each charge that the defect held. A relaxation stops, often at its first step in the second functional, once it is predicted to gain under 4 meV more in the first or 8 meV in the second, and that gain is counted. One that runs out of steps may have up to 50 meV left. The size correction (after Kumagai and Oba) uses a static permittivity of 10.0 to 10.5 by axis.", "At a charge of 0 or above, the vacancy's holes can bond the anions around it in many ways. So further starting structures brought those anions together, or moved one towards the empty site. The most promising new structures, if any, were also relaxed in r²SCAN+rVV10, and count where it finds them clearly lower. A still lower one isn't ruled out.", "The remaining notes are on the crystal's structure and ground state.", "The gap in r²SCAN+rVV10 is typically 20 to 30% too narrow, by our tests."], "caution": "Some of these results are doubtful; see the notes after them.", "structure": {"cell": {"a": 4.104, "c": 20.663}, "sites": [["Cd", "3a", 0, 0, 0], ["Al", "3a", 0, 0, 0.4935], ["As", "3a", 0, 0, 0.1254], ["Se", "3a", 0, 0, 0.6105]], "relaxed_in": "r²SCAN+rVV10", "starting_structure": "a calculated one, made by putting other elements into a structure from the Materials Project or the Crystallography Open Database and relaxing it with the learned potential PET-OMat"}, "values": {"host_band_gap_eV": 2.01, "stable_charges": [0, -1, -2], "further_charges_may_be_stable": true, "transition_levels": [{"charges": "0/-1", "above_valence_band_eV": null, "below_conduction_band_eV": null}, {"charges": "-1/-2", "above_valence_band_eV": 1.23, "below_conduction_band_eV": 0.78, "kind": "hole localised at the defect"}], "formation_energy_with_fermi_level_at_valence_band_top_eV": {"0": null, "-1": 2.51, "-2": 3.74}, "formation_energy_with_fermi_level_in_mid_gap_eV": 1.51, "growth_for_these_energies": {"favours_the_defect": "most", "chemical_potentials_from_elements_at_0_K_eV": {"Cd": -0.52}, "in_equilibrium_with": ["the phases into which the crystal would decompose, in its place", "elemental As", "solid AlAs from the Materials Project", "solid CdSe from the Materials Project", "solid CdAl₂Se₄ from the Materials Project"]}, "opposite_growth": {"chemical_potentials_from_elements_at_0_K_eV": {"Cd": 0.0}, "in_equilibrium_with": ["the phases into which the crystal would decompose, in its place", "elemental Cd"], "adds_to_formation_energy_eV": 0.52}, "unpaired_electrons": {"-1": 1, "-2": 0}, "capture_of_a_carrier": {"charge_before": -1, "captures": "electron", "zero_phonon_line_eV": 0.78, "relaxation_energy_eV": 0.52, "mean_phonon_energy_meV": 27, "huang_rhys_factor": 19.0, "classical_barrier_to_nonradiative_capture_eV": 0.03, "emission_peak_if_radiative_eV": null, "emission_width_at_300_K_eV": null}}, "ground_state": {"method": "r²SCAN+rVV10", "program": "our DFT code", "energy_above_hull_meV_per_atom": 11, "magnetic_order": "none"}, "notes_on_the_results": {"notes": ["Aligned by the mean electrostatic potential, HSE06's valence-band top lies 0.24 eV below r²SCAN+rVV10's, and its conduction-band bottom 0.14 eV above r²SCAN+rVV10's, whose gap is 1.62 eV with the supercell's settings. Unless it is said below, a deep level stays put while those edges move, so its depth changes by that edge's shift.", "The level (0/−1) isn't given: a further hole may well be held like the one before it, but this method can't show how deeply. At the level (−1/−2) the hole is localised on a single As (one with 3 Al neighbours). Its energy is taken from the orbital that it empties, in the distorted cell with that orbital filled, since r²SCAN would spread it out, and moves with the valence-band top from r²SCAN to HSE06. It isn't known whether the defect can turn positive.", "At a charge of −2, its nearest As (at first 2.59 Å away) moves about 0.25 Å inwards, and its 3 nearest Se (at first 2.64 Å away) move about 0.3 Å inwards. At a charge of −1 the defect has the localised hole. 65% of its orbital is on one As. The As's 3 bonds to Al, of 2.45 Å, lengthen by 0.05 Å. The As moves 0.33 Å relative to those neighbours.", "These energies put the crystal 11 meV per atom above its competing phases of other formulas, which is within the functional's error, so it is taken as level with them, which narrows the chemical potentials' range or fixes them.", "At a charge of −1 the defect can capture an electron from the conduction-band bottom, which frees 0.78 eV. The atoms then move, by 3.7 amu^½ Å in mass-weighted distance, and give 0.52 eV to phonons, so the emission peaks at 0.26 eV. Of that relaxation, 0.12 eV is the correction for the cell's size, mostly for the ions' polarisation beyond it. The motion and its forces are only those within the cell. By the forces that set off that motion, the phonons' mean energy is 27 meV, and so the Huang–Rhys factor is 19. That makes the band 0.28 eV wide at half its height in the cold, and 0.40 eV at 300 K. The two states' parabolas cross 0.03 eV up, which is the classical barrier to capture without light. Any error in HSE06's gap passes into these energies. Stiff modes rule the phonons' mean energy, so the Huang–Rhys factor is a lower bound. By these energies so much of what the capture frees goes to phonons that it would hardly give light, so its peak and width are only for information. In our tests in GaN, this method's emission peaks were 0.15 to 0.9 eV too low.", "These further numbers aren't settled. States at a charge of +1 and 0 aren't counted, since this method can't put a further, loosely held hole on the same footing as the trapped first one. If they are counted, then by r²SCAN+rVV10's own states, at +4, +3, +2, +1, 0, −1 and −2, without the trapped one, (+1/0) lies 0.03 eV above the valence-band top, and (0/−1) lies 0.10 eV above the valence-band top. A carrier in a wide orbital is counted from its band edge there, and moves with it from r²SCAN to HSE06. The energy of so spread a hole depends on the cell. At its one k-point, the perfect crystal's highest filled level lies 0.19 eV below the valence-band top.", "With the Fermi level at the valence-band top, Al on Cd's site and a distant vacancy of Al together cost 0.9 eV less, so there this vacancy may turn into such a pair.", "These numbers aren't settled, and are only for information. With the Fermi level at the valence-band top, the formation energy came out at 2.44 eV or less at a charge of 0. A bound isn't a run's energy, but that of the next charge with a weakly bound carrier added.", "With the Fermi level at the valence-band top, the formation energy is 3.28 eV at a charge of +3. By these runs that charge is never stable, and in a larger cell the defect may not keep it.", "With the Fermi level less than 0.13 eV below the conduction-band bottom its energy is below zero, so it would form until it had pushed the Fermi level back."]}, "run_times": {"this_property": ["Our DFT code, r²SCAN single point, 2 runs (4 atoms): 6 s (108 k-points) and 7 s (400 k-points) on 4 vCPUs (Intel Xeon 6975P-C).", "Our DFT code, r²SCAN single point with band energies, 3 runs (4 atoms): from 4 s (108 k-points, bands at 3 k-points) to 10 s (108 k-points, bands at 68 k-points) on 4 vCPUs, summing to 21 s.", "Our DFT code, HSE06 single point (4 atoms, 108 k-points): 13 s on 16 vCPUs (AMD EPYC).", "Our DFT code, r²SCAN DFPT Γ-point phonons, permittivity and Born charges with their ground state (4 atoms, 196 k-points, 9×9×9 k-mesh for the density and further k-points of its own for the field's response): 78 s on 4 vCPUs (AMD EPYC).", "pydefect, finite-size charge corrections, 36 runs: 2 to 3 s each on 4 vCPUs, summing to 82 s.", "Its runs, timed or not, include those on the perfect crystal, and any on an element, but not those behind its hull of competing phases."]}}